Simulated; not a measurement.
{"material": "amorphous SiO₂/largely crystalline HfO₂ with an oxide layer of 50% Rb and 50% Tb", "family": "dipole layers between amorphous silica and largely crystalline hafnia", "design": {"dopant": "Rb", "codopant": "Tb", "share": 50}, "added_cations_1e14_per_cm2": {"Rb": 3.63, "Tb": 3.63}, "method": "Learned potentials made this structure. NEP89 quenched the two films, and PET-MAD relaxed them, and then, with every mass set to 25 u, melted the middle of the stack at 5000 K, held it at 3200 K for 4.5 ps, cooled it to 1400 K in 9 ps and then to 100 K, and relaxed it. r²SCAN in our DFT code at 500 eV (PAW, Γ point, dipole correction) then relaxed it for up to 12 steps, towards 0.12 eV/Å. Atoms tagged 0 stayed where the potentials put them, and those tagged 2 moved as one body. The undoped stacks' and crystalline oxides' values were calculated beforehand in our DFT code, with the same PAW files. A threshold shift is the vacuum step of a blank, which is the same stack with a layer of HfO₂, less this stack's. The learned potential is poor for open 4f shells, so it melted Y in place of Tb, and only the DFT relaxation tells the two apart. There Tb is trivalent, with its 4f electrons held in the core, so their levels are left out of the gap.", "check_against_measurements": "This method missed its check: for six elements, differences between mean shifts were 0.32 V off, where 0.25 was allowed and predicting no change gives 0.44. That supports a large change's direction, and not its size. The other quantities are unchecked. No measured shift was compared for Rb. No measured shift was compared for Tb.", "limits": "There is no silicon channel, gate metal or fixed charge, and the layer was put at the interface by hand. The potentials have no explicit long-range electrostatics. PET-MAD's energies favour large dipoles more than r²SCAN's do, so it probably exaggerates differences between layers. The slab's free faces can set its gap. The melt's height is fixed by an assumed volume for each oxide, which the added thickness mostly repeats.", "note": "This is one small glass. Its step scatters from glass to glass by 0.6 to 1.2 V, depending on the layer, so only the mean of many is a prediction. A state's shares are as our DFT code divides it among the atoms, and another division would give other shares.", "caution": "Some of these results are doubtful; see the notes after them.", "zero_of_the_shifts": "The blank only adds HfO₂ to HfO₂, which should shift nothing, yet its vacuum step lies 0.26 ± 0.05 V from that of the stack with no layer, for an unknown cause. So the zero of these shifts is unsure by about that much, and those from the blank were mostly more negative than the measured ones.", "threshold_shift_of_all_cells_V": {"mean": -1.155, "standard_error": 0.095, "cells": 125, "mean_from_the_stack_with_no_layer": -0.887}, "r2SCAN": {"vacuum_step_hafnia_less_silica_eV": -2.597, "slab_gap_eV": 2.681, "highest_filled_state_shares": {"O": 0.94, "Si": 0.04, "Hf": 0.01, "Rb": 0.01, "Tb": 0.0}, "lowest_empty_state_shares": {"O": 0.39, "Si": 0.0, "Hf": 0.61, "Rb": 0.0, "Tb": 0.0}, "threshold_shift_V": 1.175, "largest_force_left_eV_per_angstrom": 0.08, "dopants": {"Rb": {"effective_coordination_number": 5.01, "oxygen_bond_angstrom": 2.852, "share_of_its_oxygens_on_Si": 0.79, "share_of_its_oxygens_on_Hf": 0.32}, "Tb": {"effective_coordination_number": 4.52, "oxygen_bond_angstrom": 2.21, "share_of_its_oxygens_on_Si": 0.67, "share_of_its_oxygens_on_Hf": 0.27}}, "Si_O_Si_bridges": 39, "oxygens_on_one_Si": 18, "O_O_bonds": 0}, "structure_from_the_learned_potentials": {"cell_angstrom": [10.5, 10.5, 29.0], "elements": "O O Si O O O O O O Si Si O Si Si Si O O O Si O O O Si O O O Si Si O O Si O O O Si O Si O O Si O O O O O Si O Si O Si Si O O Si Si Si O O O O O Si O O O O Si Si O O O O Hf Hf O Hf O O Hf O Hf O O Hf Hf O Hf O Hf O O O O O O Hf O O O O O Hf O Hf O O Hf Hf O O Hf O O O O O O O O O Hf O O O O Hf O O Hf Hf Hf O O Hf O Hf Hf O O O O O Hf O Rb Rb O O Rb Tb O O O O O Tb O Tb Rb Tb", "tags": "1000010001111101010001000001111010010001110111011001110010010001001010101112121211112221212222111111221111212121222121221211221211112222222211221111111111111111", "positions_angstrom": [[5.289, 4.353, 10.009], [2.27, 1.735, 8.268], [4.449, 5.534, 6.07], [8.019, 7.15, 5.078], [8.524, 3.012, 6.302], [10.319, 5.35, 10.206], [5.318, 6.712, 5.33], [0.569, 9.319, 8.518], [6.514, 10.289, 7.568], [3.096, 0.82, 9.379], [2.433, 7.583, 11.847], [5.915, 8.794, 9.738], [6.273, 0.211, 13.497], [1.414, 5.371, 16.303], [6.81, 8.898, 8.386], [10.18, 5.048, 12.93], [5.598, 1.404, 5.705], [8.348, 9.02, 9.012], [6.651, 0.181, 5.97], [6.735, 7.722, 7.276], [9.37, 0.597, 7.722], [1.173, 0.181, 18.128], [8.494, 4.187, 7.415], [1.124, 5.967, 8.193], [9.398, 8.479, 6.769], [2.342, 7.92, 7.047], [1.857, 1.486, 6.68], [9.61, 3.887, 10.134], [3.029, 7.04, 13.305], [5.277, 4.694, 12.878], [8.668, 4.559, 12.826], [7.057, 4.287, 8.115], [2.59, 3.074, 12.008], [2.818, 5.676, 5.976], [5.484, 4.293, 8.46], [4.415, 1.33, 10.074], [4.62, 2.615, 6.203], [8.17, 0.663, 5.533], [8.886, 5.684, 6.999], [5.299, 8.517, 11.24], [2.403, 6.714, 16.226], [5.93, 7.091, 11.667], [1.88, 10.378, 6.448], [3.691, 8.468, 11.206], [0.06, 2.774, 10.85], [1.381, 5.452, 9.708], [4.791, 5.529, 7.666], [1.678, 2.681, 10.7], [5.677, 9.577, 12.448], [1.972, 9.331, 7.682], [1.638, 6.504, 6.727], [8.384, 3.965, 11.254], [1.156, 8.451, 12.083], [6.048, 6.073, 12.935], [9.27, 1.555, 6.398], [6.573, 7.714, 5.656], [2.209, 6.362, 10.736], [0.367, 1.914, 6.121], [4.869, 4.063, 5.471], [8.386, 3.57, 14.134], [4.868, 2.918, 7.804], [9.285, 6.987, 6.116], [3.149, 9.836, 8.674], [7.688, 5.846, 13.043], [9.59, 3.572, 8.443], [6.321, 9.27, 5.183], [4.471, 0.004, 16.165], [9.541, 9.507, 8.025], [7.844, 10.414, 13.726], [3.066, 2.214, 5.883], [2.004, 3.942, 9.682], [0.346, 6.641, 5.725], [4.989, 4.222, 19.827], [8.291, 4.716, 19.763], [4.517, 2.448, 18.943], [3.052, 0.637, 22.385], [6.498, 5.696, 20.265], [8.302, 9.729, 21.906], [4.988, 9.522, 19.87], [6.551, 7.324, 23.919], [8.251, 9.492, 19.611], [8.306, 0.679, 18.321], [1.575, 2.594, 19.057], [6.511, 1.692, 18.389], [10.052, 5.885, 22.396], [3.048, 4.511, 23.87], [8.305, 3.22, 23.492], [7.62, 8.485, 17.898], [4.803, 8.472, 23.49], [4.542, 7.69, 19.367], [1.303, 7.001, 22.104], [4.801, 1.756, 22.099], [4.802, 7.003, 22.101], [3.05, 9.761, 23.853], [10.082, 5.596, 20.299], [3.283, 6.642, 18.188], [5.009, 10.444, 17.816], [7.001, 2.72, 16.849], [10.067, 0.524, 20.24], [9.882, 8.428, 19.739], [10.05, 7.323, 23.919], [3.052, 5.884, 22.396], [3.033, 5.288, 20.147], [1.154, 4.46, 19.737], [6.474, 0.426, 20.189], [4.896, 7.325, 16.918], [6.551, 5.887, 22.393], [2.939, 1.302, 18.367], [10.056, 2.07, 23.913], [4.866, 5.23, 18.207], [8.302, 8.475, 23.491], [7.832, 5.577, 18.004], [8.307, 4.479, 21.913], [1.306, 1.755, 22.094], [1.298, 9.727, 21.906], [5.704, 6.903, 14.311], [6.554, 9.767, 23.862], [1.657, 5.189, 17.945], [4.808, 9.728, 21.907], [10.057, 4.513, 23.87], [1.051, 9.398, 19.782], [3.052, 2.067, 23.919], [3.134, 0.116, 20.071], [6.672, 8.36, 20.166], [4.798, 4.477, 21.914], [4.802, 3.22, 23.494], [9.672, 3.524, 18.846], [6.553, 4.514, 23.864], [10.152, 1.578, 18.382], [3.937, 7.45, 15.044], [6.374, 7.055, 18.443], [10.356, 5.487, 16.004], [8.301, 7.004, 22.102], [10.054, 0.636, 22.386], [6.552, 2.073, 23.915], [1.302, 8.471, 23.491], [6.552, 0.638, 22.388], [3.055, 7.321, 23.922], [10.052, 9.765, 23.861], [8.304, 1.755, 22.1], [9.832, 2.174, 16.501], [2.175, 4.257, 15.455], [1.305, 3.22, 23.492], [1.302, 4.476, 21.911], [9.223, 7.786, 11.43], [4.901, 3.546, 15.33], [0.423, 1.852, 13.731], [5.84, 1.664, 13.008], [8.308, 7.894, 15.218], [4.872, 2.974, 11.523], [1.924, 1.08, 10.526], [6.865, 3.206, 19.684], [3.482, 1.278, 16.415], [5.688, 0.146, 15.111], [2.033, 7.96, 18.954], [9.091, 1.519, 14.499], [3.575, 9.324, 15.537], [8.718, 4.099, 16.484], [2.428, 0.106, 13.09], [1.225, 3.759, 13.584]]}, "structure_after_r2SCAN": {"cell_angstrom": [10.5, 10.5, 29.0], "elements": "O O Si O O O O O O Si Si O Si Si Si O O O Si O O O Si O O O Si Si O O Si O O O Si O Si O O Si O O O O O Si O Si O Si Si O O Si Si Si O O O O O Si O O O O Si Si O O O O Hf Hf O Hf O O Hf O Hf O O Hf Hf O Hf O Hf O O O O O O Hf O O O O O Hf O Hf O O Hf Hf O O Hf O O O O O O O O O Hf O O O O Hf O O Hf Hf Hf O O Hf O Hf Hf O O O O O Hf O Rb Rb O O Rb Tb O O O O O Tb O Tb Rb Tb", "tags": "1000010001111101010001000001111010010001110111011001110010010001001010101112121211112221212222111111221111212121222121221211221211112222222211221111111111111111", "positions_angstrom": [[5.28, 4.291, 10.018], [2.27, 1.735, 8.268], [4.449, 5.534, 6.07], [8.019, 7.15, 5.078], [8.524, 3.012, 6.302], [10.314, 5.326, 10.194], [5.318, 6.712, 5.33], [0.569, 9.319, 8.518], [6.514, 10.289, 7.568], [3.074, 0.798, 9.37], [2.341, 7.495, 11.717], [5.868, 8.745, 9.691], [6.164, -0.032, 13.402], [1.136, 5.082, 16.113], [6.81, 8.898, 8.386], [10.067, 4.998, 12.876], [5.598, 1.404, 5.705], [8.339, 9.032, 9.014], [6.651, 0.181, 5.97], [6.735, 7.722, 7.276], [9.37, 0.597, 7.722], [0.844, -0.077, 17.86], [8.494, 4.187, 7.415], [1.124, 5.967, 8.193], [9.398, 8.479, 6.769], [2.342, 7.92, 7.047], [1.857, 1.486, 6.68], [9.598, 3.873, 10.112], [2.979, 6.938, 13.133], [5.242, 4.614, 12.892], [8.548, 4.562, 12.718], [7.057, 4.287, 8.115], [2.572, 2.964, 12.004], [2.818, 5.676, 5.976], [5.484, 4.293, 8.46], [4.383, 1.293, 10.095], [4.62, 2.615, 6.203], [8.17, 0.663, 5.533], [8.886, 5.684, 6.999], [5.135, 8.437, 11.118], [2.229, 6.332, 15.958], [5.728, 7.013, 11.594], [1.88, 10.378, 6.448], [3.536, 8.428, 11.042], [0.067, 2.796, 10.877], [1.365, 5.387, 9.666], [4.791, 5.529, 7.666], [1.682, 2.636, 10.659], [5.432, 9.532, 12.303], [1.972, 9.331, 7.682], [1.638, 6.504, 6.727], [8.321, 3.931, 11.163], [1.031, 8.304, 11.97], [5.946, 6.035, 12.873], [9.27, 1.555, 6.398], [6.573, 7.714, 5.656], [2.245, 6.252, 10.659], [0.367, 1.914, 6.121], [4.869, 4.063, 5.471], [8.185, 3.564, 13.982], [4.868, 2.918, 7.804], [9.285, 6.987, 6.116], [3.149, 9.836, 8.674], [7.592, 5.866, 12.89], [9.59, 3.572, 8.443], [6.321, 9.27, 5.183], [4.161, -0.194, 15.938], [9.541, 9.507, 8.025], [7.638, 9.924, 13.765], [3.066, 2.214, 5.883], [1.99, 3.882, 9.638], [0.346, 6.641, 5.725], [4.668, 3.937, 19.565], [7.966, 4.413, 19.51], [4.182, 2.18, 18.698], [2.725, 0.314, 22.128], [6.179, 5.4, 20.026], [7.974, 9.406, 21.649], [4.649, 9.239, 19.618], [6.223, 7.001, 23.663], [7.94, 9.22, 19.352], [7.978, 0.413, 18.076], [1.243, 2.329, 18.789], [6.192, 1.415, 18.127], [9.724, 5.562, 22.139], [2.72, 4.188, 23.613], [7.978, 2.897, 23.236], [7.34, 8.21, 17.666], [4.476, 8.149, 23.234], [4.222, 7.384, 19.218], [0.976, 6.678, 21.847], [4.473, 1.432, 21.843], [4.475, 6.68, 21.845], [2.722, 9.438, 23.596], [9.752, 5.289, 20.059], [2.985, 6.386, 17.988], [4.692, 10.208, 17.571], [6.673, 2.462, 16.61], [9.738, 0.24, 19.98], [9.576, 8.148, 19.478], [9.723, 7.0, 23.662], [2.725, 5.561, 22.14], [2.715, 5.008, 19.92], [0.829, 4.168, 19.493], [6.143, 0.131, 19.946], [4.611, 7.127, 16.796], [6.224, 5.564, 22.136], [2.604, 1.041, 18.123], [9.728, 1.747, 23.656], [4.553, 4.94, 17.948], [7.975, 8.152, 23.234], [7.519, 5.317, 17.782], [7.98, 4.156, 21.656], [0.979, 1.432, 21.837], [0.97, 9.403, 21.649], [5.613, 6.852, 14.252], [6.227, 9.444, 23.606], [1.345, 4.977, 17.761], [4.48, 9.404, 21.65], [9.729, 4.19, 23.614], [0.721, 9.147, 19.511], [2.724, 1.744, 23.663], [2.804, -0.148, 19.831], [6.36, 8.092, 19.914], [4.47, 4.154, 21.657], [4.474, 2.897, 23.238], [9.352, 3.243, 18.581], [6.225, 4.19, 23.608], [9.816, 1.311, 18.07], [3.772, 7.246, 14.895], [6.083, 6.793, 18.235], [10.087, 5.295, 15.85], [7.973, 6.68, 21.845], [9.726, 0.312, 22.13], [6.224, 1.75, 23.659], [0.975, 8.147, 23.234], [6.224, 0.315, 22.131], [2.727, 6.998, 23.665], [9.724, 9.442, 23.604], [7.976, 1.431, 21.843], [9.455, 1.899, 16.22], [1.782, 3.829, 15.374], [0.977, 2.896, 23.235], [0.975, 4.152, 21.654], [9.077, 7.801, 11.398], [4.546, 3.429, 15.245], [0.004, 1.556, 13.467], [6.245, 1.509, 12.933], [8.534, 7.675, 15.174], [4.951, 2.873, 11.526], [1.869, 1.027, 10.483], [6.542, 2.919, 19.425], [3.149, 1.06, 16.176], [5.338, 0.045, 14.875], [1.75, 7.774, 18.635], [8.601, 1.363, 14.162], [3.292, 9.091, 15.364], [8.423, 3.886, 16.245], [2.155, -0.05, 13.019], [0.916, 3.429, 13.424]]}, "notes_on_the_results": {"known_limit": "Where our DFT code holds a lanthanide's 4f shell in the core, it uses pslibrary's PAW files with an added f projector. That projector was set by agreement with VASP, so a repeat in VASP isn't wholly independent. "}, "run_times": ["melt and quench of 2 cells with the learned potential PET-MAD, 64 runs (160 atoms): 2,003 to 4,885 s each on 4 vCPUs (AMD EPYC, Intel Xeon).", "r²SCAN relaxation in our DFT code, 125 runs (160 atoms): 117 to 984 s each on 16 vCPUs (AMD EPYC, Intel Xeon).", "HSE06 single point in our DFT code, 4 runs (160 atoms): 508 to 634 s each on 16 vCPUs (AMD EPYC)."]}